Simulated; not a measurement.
{"formula": "Cd3BeTe4", "space_group": "I-42m", "property": "point defect", "of": {"defect": "interstitial Te"}, "method": {"name": "r²SCAN+rVV10 supercell at one k-point, searched from several starting structures in PBEsol, corrected for its size, and set against HSE06's band edges", "program": "VASP 6.6.1, with our DFT code for the band edges and the permittivity, and pydefect 0.10.1 for the correction"}, "notes": ["Charges from +2 to −2 were calculated, in a supercell of 48 atoms whose images lie 11.8 Å apart. There, at one mean-value k-point, away from Γ, VASP relaxed 16 defect structures with PBEsol, and then, with r²SCAN+rVV10, the best at each charge that the defect held. A relaxation stops, often at its first step in the second functional, once it is predicted to gain under 4 meV more in the first or 8 meV in the second, and that gain is counted. One that runs out of steps may have up to 50 meV left. The size correction (after Kumagai and Oba) uses a static permittivity of 10.1 to 10.4 by axis.", "Each charge's spin was chosen at a k-point that splits degenerate levels, and in PBEsol unless another came close there, so a higher one may be the true one. Only its likeliest places were calculated, so a lower one may have been missed. Only the nearest neighbours are listed, so longer bonds may be left out.", "The remaining notes are on the crystal's structure and ground state.", "The gap in r²SCAN+rVV10 is typically 20 to 30% too narrow, by our tests.", "With spin–orbit coupling a gap in r²SCAN+rVV10 is usually too narrow, so it needn't be nearer the real one than the gap without."], "values": {"host_band_gap_eV": 2.07, "stable_charges": [1, 0], "transition_levels": [{"charges": "+1/0", "above_valence_band_eV": 0.32, "below_conduction_band_eV": 1.75}], "formation_energy_with_fermi_level_at_valence_band_top_eV": {"+2": 1.75, "+1": 1.48, "0": 1.8, "-1": 4.23, "-2": 6.17}, "formation_energy_with_fermi_level_in_mid_gap_eV": 1.8, "growth_for_these_energies": {"favours_the_defect": "most", "chemical_potentials_from_elements_at_0_K_eV": {"Te": 0.0}, "in_equilibrium_with": ["the phases into which the crystal would decompose, in its place", "elemental Te"]}, "opposite_growth": {"chemical_potentials_from_elements_at_0_K_eV": {"Te": -0.92}, "in_equilibrium_with": ["the phases into which the crystal would decompose, in its place", "elemental Be", "solid BeTe from the Materials Project"], "adds_to_formation_energy_eV": 0.92}, "unpaired_electrons": {"+1": 1, "0": 0}, "capture_of_a_carrier": {"charge_before": 1, "captures": "electron", "zero_phonon_line_eV": 1.75, "relaxation_energy_eV": 0.19, "mean_phonon_energy_meV": 23, "huang_rhys_factor": 8.2, "classical_barrier_to_nonradiative_capture_eV": 3.15, "emission_peak_if_radiative_eV": 1.56, "emission_width_at_300_K_eV": 0.24}}, "structure": {"cell": {"a": 6.305, "c": 12.496}, "sites": [["Cd", "2a", 0, 0, 0], ["Cd", "4d", 0, 0.5, 0.25], ["Be", "2b", 0, 0, 0.5], ["Te", "8i", 0.2248, 0.2248, 0.3857]], "relaxed_in": "r²SCAN+rVV10", "starting_structure": "a calculated one from the Alexandria database"}, "ground_state": {"method": "r²SCAN+rVV10", "program": "our DFT code", "energy_above_hull_meV_per_atom": 15, "magnetic_order": "none"}, "notes_on_the_results": {"notes": ["Aligned by the mean electrostatic potential, HSE06's valence-band top lies 0.23 eV below r²SCAN+rVV10's, and its conduction-band bottom 0.16 eV above r²SCAN+rVV10's, whose gap is 1.67 eV with the supercell's settings. These values leave out spin–orbit coupling, which narrows the ground state's gap by 0.27 eV. Unless it is said below, a deep level stays put while those edges move, so its depth changes by that edge's shift.", "No negative state was found to be stable in the gap (though the crossing (0/−2) lies only 0.12 eV inside the conduction band).", "At a charge of 0, it has 3 Cd at 2.73 to 3.01 Å and 1 Te at 2.79 Å, and one Te atom has moved 1.3 Å away from it. At a charge of +1, with one unpaired electron and 64% of the atoms' spin on two Te, it has 1 Te at 2.73 Å and 3 Cd at 2.79 to 3.11 Å, and one Te atom has moved 1.2 Å away from it.", "At a charge of −2 it or the atoms near it can rearrange, but the best such structure that was found misses being stable by 0.24 eV where it comes nearest: it has 5 Cd at 2.72 to 3.02 Å.", "These energies put the crystal 15 meV per atom above its competing phases of other formulas, which is within the functional's error, so it is taken as level with them, which narrows the chemical potentials' range or fixes them.", "At a charge of +1 the defect can capture an electron from the conduction-band bottom, which frees 1.75 eV. The atoms then move, by 3.8 amu^½ Å in mass-weighted distance, and give 0.19 eV to phonons, so the emission peaks at 1.56 eV. Of that relaxation, 0.06 eV is the correction for the cell's size, mostly for the ions' polarisation beyond it. The motion and its forces are only those within the cell. By the forces that set off that motion, the phonons' mean energy is 23 meV, and so the Huang–Rhys factor is 8.2. That makes the band 0.16 eV wide at half its height in the cold, and 0.24 eV at 300 K. The two states' parabolas cross 3.1 eV up, which is the classical barrier to capture without light. Any error in HSE06's gap passes into these energies. Stiff modes rule the phonons' mean energy, so the Huang–Rhys factor is a lower bound. In our tests in GaN, this method's emission peaks were 0.15 to 0.9 eV too low."], "on_the_method": {"known_error": "This sort of defect wasn't checked systematically, but donors' levels deeper than 0.1 eV were 0.4 eV from measured ones on average, and anion vacancies' 0.6 eV; formation energies were 0.5 eV off for Schottky and Frenkel pairs, nearly all in halides, and a like calculation of neutral oxygen vacancies was 0.8 eV off."}}, "run_times": {"this_property": ["Our DFT code, r²SCAN single point, 2 runs (8 atoms): 8 s (36 k-points) and 11 s (147 k-points) on 4 vCPUs (AMD EPYC).", "Our DFT code, r²SCAN single point with band energies, 2 runs (8 atoms, 36 k-points): 7 s (bands at 3 k-points) and 16 s (bands at 39 k-points) on 4 vCPUs (AMD EPYC).", "Our DFT code, HSE06 single point with band energies (8 atoms, 75 k-points, bands at 2 k-points): 69 s on 16 vCPUs (AMD EPYC).", "Our DFT code, r²SCAN single point with band energies (8 atoms, 75 k-points, bands at 4 k-points): 9 s on 4 vCPUs (AMD EPYC).", "Our DFT code, r²SCAN DFPT Γ-point phonons, permittivity and Born charges with their ground state (8 atoms, 75 k-points, 6×6×6 k-mesh for the density and further k-points of its own for the field's response): 51 s on 16 vCPUs (AMD EPYC).", "pydefect, finite-size charge corrections, 24 runs: 2 to 3 s each on 4 vCPUs (AMD EPYC), summing to 53 s.", "Its runs, timed or not, include those on the perfect crystal, and any on an element, but not those behind its hull of competing phases."]}}